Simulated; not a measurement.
{"film": "amorphous Ta₃N₅", "gas": "H₂S", "bond": "Ta–N", "reaction": "Ta–N + H₂S → Ta–SH + H–N", "method": "Plane-wave PAW DFT in VASP 6.6.1, at Γ, in fixed periodic cells with one molecule and no spin. The learned potential PET-MAD, with D3(BJ), proposed paths from each bond's roomiest sides, chose the bonds that DFT repeats, and chose the optimiser's steps. r²SCAN+rVV10 converged every minimum and saddle on its own forces at 400 eV, and relaxed down both sides of each saddle. Vibrations, and the energies that an outcome or a doubt quotes, are also at those settings. The other energies are single points at those structures, at 600 eV and with harder PAW datasets for most non-metals, in r²SCAN+rVV10, r²SCAN, rev-vdW-DF2 and PBE0-D3(BJ), of which the last three may prefer other structures. The top and the products were also tried as a triplet and with opposed spins, in r²SCAN+rVV10.", "cells": "The film is modelled by 5 periodic cells, with no surface, which were chosen from 8 for a low energy and a wide gap. They were quenched from the melt, with springs to keep hot anions from pairing: 3 by the learned potential NEP89, under 1 GPa, at a median of about 40 K/ps and 2 by the learned potential PET-MAD-S 1.6 at a median of about 300 K/ps. The learned potential PET-MAD-S 1.6 then annealed each briefly and kept whichever of 230 or more local disturbances lowered it, and r²SCAN+rVV10 relaxed it to zero stress. This record uses 3 of them, with their atoms relaxed again in VASP.", "atoms_in_a_cell": {"N": 70, "Ta": 42}, "check_against_measurements": "These reactions missed our check against the literature, which is thin, and covers only H₂O and H₂ at Si–O, Ge–O, Si–Si and Si–N. With zero-point energies, r²SCAN+rVV10's lowest energies of reaction were 0.5 to 1.6 eV under four measured enthalpies, in silica, a sodium silicate and amorphous silicon, with one sign right. That mean error of 1.1 eV, or 530% of their size, misses both our first mark of 35% and the looser 0.3 eV that replaced it. Looking afterwards, we found each measured value between our lowest and typical ones, so these quickly made cells' most strained bonds are probably weaker than those that such measurements see. Only two of three measured orders were right, as H₂ came out harder to free from silicon than from its nitride. Two barriers met their mark of 25% on average, which says little: H₂'s release from silicon was 36% too high, and SiO₂'s typical barrier for H₂O matched a value that a model only extrapolates from the growth of cracks.", "known_errors": "In 14 such reactions of small molecules, all four functionals put the top too low against CCSD(T), by 0.16 to 0.23 eV on average (12 to 18%). So their agreement doesn't bound the error, and a rate may be 10³ to 10⁴ times too high at 25 °C, though tunnelling would raise the true one. Their energies of reaction were 0.03 to 0.05 eV off (4 to 8%). At 26 bonds in films, none of them a sulphide or selenide, our second DFT code agreed in r²SCAN+rVV10 to about 0.01 eV (1 to 2%). So did a 2×2×2 mesh, but for In₂O₃ and silicon's Si–Si, where it was 0.05 to 0.08 eV higher (3 to 13%). The search can miss the molecule's lowest pose near a bond, which leaves a barrier too low. The rest is by the learned potential. In a cell twice as wide, tops moved by 0.05 eV on average (3%) and products by 0.08 eV (13%), mostly down. The choice of random bonds leaves a typical value unsure by about 0.2 eV (11% of a top, and 27% of an energy of reaction), and a lowest value depends on these cells' few most strained bonds. The search is less sure in a film with a metal. In three of six such cases, twice the effort found a top or products 0.3 to 0.4 eV lower (about half the lowest values' mean size). It moved medians by up to 0.4 eV (45% of their mean size) for H₂O, and by up to 1.9 eV (160%) for HBr in Al₂O₃, so a large molecule's typical values in a dense film mean little.", "definitions": "The molecule H–Y splits across one of the film's bonds M–X, to give M–Y and X–H. Here M is Ta, X is N, and Y is the molecule's S. At a metal, Y usually ends among several cations, of which M is only one and needn't be the nearest, so a film's different bonds can give much the same products. Energies over the free gas include the strain of making room in a cell of fixed volume, which a surface would spare, and which can outweigh the bonds' own energies in a dense film or for a large molecule. The molecule reacts alone, inside the film. A second molecule, a surface, a charge or a radical can lower the barrier greatly. Other reactions, as where H goes to an atom that isn't bonded to M, weren't searched, and may be easier or end lower. These products too may lie lower once they have moved further apart. The top is the path's highest saddle, and the barrier counts from the lowest minimum found before it, which is usually the intact molecule near the bond or bound to M. Its way through the film to that minimum isn't included, and may be the slower step. The potential also proposed other forms of the molecule and of the products near the path's two ends, and the ways between those and the path weren't followed. The energy of reaction is that of the products' lowest form found. Where the film relaxed lower once the gas was taken away, energies count from that. Rates are for one bond, by harmonic transition-state theory, with no tunnelling or back reaction. Only the molecule, M, X and X's own H vibrate, none more softly than 60 cm⁻¹. A prefactor goes with the barrier as given, and so holds the zero-point term. The rate at 1 bar is the rate once there times the chance that a molecule is there, in equilibrium with an ideal gas, and free energies have each gas at 1 bar. The film needn't last at these temperatures.", "search": "The cells have 718 such bonds. The potential searched 24 at random, and 24 more whose tops or products were their cell's lowest in a quicker look at the rest. At the random ones it found other bonds reacting too or instead at 9, no path at 6, products that didn't last at 4, the molecule splitting at another bond first at 3, the molecule falling apart once it was put there at 1 and a saddle at 1. Those counts aren't DFT's. At each bond with a barrier the potential then tried eight more poses of the intact molecule, and any in which the film had moved far or settled was passed over. DFT relaxed the lowest if it looked likely to add at least 0.08 eV and a tenth to the barrier, beyond any lasting change of the film at the path's start. ", "summary_eV": {"the lowest top over the free gas": {"note": "None is given, as at a bond that DFT didn't try or didn't finish the potential puts the path 0.6 eV or more under DFT's lowest. Of the 4 bonds studied, the molecule falls apart with no barrier once it's put there at 2 and falls apart from a start with the bond already open at 1. The lowest start from which it falls apart lies about 1.9 eV over the free gas, in r²SCAN+rVV10."}, "the barrier at the bond with the lowest top": {"note": "None is given, as at a bond that DFT didn't try or didn't finish the potential puts the path 0.6 eV or more under DFT's lowest. Of the 4 bonds studied, the molecule falls apart with no barrier once it's put there at 2 and falls apart from a start with the bond already open at 1. The lowest start from which it falls apart lies about 1.9 eV over the free gas, in r²SCAN+rVV10."}, "the lowest energy of reaction": {"r²SCAN+rVV10": -0.4, "r²SCAN": 0.13, "rev-vdW-DF2": -0.44, "PBE0-D3(BJ)": -0.75, "note": "M and X stay bonded."}, "a typical top over the free gas": {"note": "Of the 2 typical bonds studied, the molecule falls apart with no barrier once it's put there at 1."}, "a typical barrier": {"note": "None is given at a metal, where it would mostly measure dragging a bound molecule from another cation to a crowded bond."}, "a typical energy of reaction": {"r²SCAN+rVV10": 0.67, "r²SCAN": 1.18, "rev-vdW-DF2": 0.64, "PBE0-D3(BJ)": 0.24, "note": "It's over 2 bonds. The potential found a path of this reaction's own at only 2 of 24 random bonds. M and X stay bonded at 2 of them. A doubt at one of them: With the gas taken from the path's start, the film relaxes to a form 0.26 eV over its first, so energies over the bare film may be too high by as much."}}, "methods_agree_on": {"the sign of the lowest energy of reaction": false, "the sign of a typical energy of reaction": true, "the order of their energies of reaction": true}, "bonds": [{"cell": 1, "atoms_M_and_X": [106, 69], "chosen_for": "low products", "outcome": "Once put beside the bond, the molecule falls apart with no barrier. It was let go from a structure that the potential had relaxed with the molecule held together, which is no minimum, and which r²SCAN+rVV10 at 400 eV puts about 2.1 eV over the free gas. The products' lowest form is 0.11 eV under the path's own end. M and X stay bonded in the products.", "over_the_free_gas_and_the_bare_film_eV": {"products": {"r²SCAN+rVV10": -0.4, "r²SCAN": 0.13, "rev-vdW-DF2": -0.44, "PBE0-D3(BJ)": -0.75}}, "r²SCAN+rVV10": {"zero-point_energies_to_add_eV": {"products": 0.17}, "bare_film": {"M's_neighbours_Å": "N 1.94, N 1.95, N 2.04, N 2.11, N 2.12", "X's_neighbours_Å": "Ta 1.94, Ta 2.07, Ta 2.10", "angles_at_X_from_M_degrees": [100, 102], "distances_Å": {"M–X": 1.94}, "Bader_charges": {"M": 2.56, "X": -1.41}, "gap_at_Γ_eV": {"r²SCAN+rVV10": 1.72, "PBE0-D3(BJ)": 3.08}}, "products": {"distances_Å": {"M–X": 2.06, "M–Y": 3.1, "Y–H": 3.15, "X–H": 1.02}, "Bader_charges": {"M": 2.61, "X": -1.48, "Y": -0.57, "H": 0.45}, "Y's_neighbours_Å": "H 1.35, Ta 2.64, Ta 2.82, Ta 2.89, Ta 3.10", "other_bonds_changed": {"made": {"Ta–S(Y)": 3}}, "gap_at_Γ_eV": {"r²SCAN+rVV10": 1.63, "PBE0-D3(BJ)": 2.97}}, "atoms_about_M_in_the_products_Å": "Ta(M) 0.00 0.00 0.00; N -0.47 0.38 -1.89; N -0.07 -1.71 1.02; N(X) 1.59 0.26 1.28; N -0.56 1.99 0.17; N 1.70 -0.88 -1.12; N -2.38 -0.10 0.59; H(H) 1.83 1.18 1.67; H 0.03 1.49 2.69; S(Y) -1.07 0.71 2.82; Ta -1.87 -1.84 1.94; Ta 3.25 -0.51 0.14; Ta 1.30 -1.43 2.68; Ta -2.71 1.96 1.17; N 1.96 3.18 1.02; N 3.16 -1.55 1.95; N 4.11 1.28 0.38; N 1.15 -0.48 4.42; N -3.22 -1.13 3.19; N 1.74 2.26 4.01; Ta 2.46 3.59 2.97; Ta 0.54 1.26 5.16; N -1.13 2.48 4.99", "rates": {"25 °C": {"free_energy_of_reaction_eV": 0.26}, "400 °C": {"free_energy_of_reaction_eV": 0.92}, "900 °C": {"free_energy_of_reaction_eV": 1.76}}}}, {"cell": 3, "atoms_M_and_X": [88, 68], "chosen_for": "a low top and being typical", "outcome": "Once put beside the bond, the molecule falls apart with no barrier. It was let go from a structure that the potential had relaxed with the molecule held together, which is no minimum, and which r²SCAN+rVV10 at 400 eV puts about 1.9 eV over the free gas. M and X stay bonded in the products.", "over_the_free_gas_and_the_bare_film_eV": {"products": {"r²SCAN+rVV10": 0.05, "r²SCAN": 0.56, "rev-vdW-DF2": 0.03, "PBE0-D3(BJ)": -0.46}}, "r²SCAN+rVV10": {"zero-point_energies_to_add_eV": {"products": 0.19}, "bare_film": {"M's_neighbours_Å": "N 1.91, N 1.95, N 2.01, N 2.10, N 2.19", "X's_neighbours_Å": "Ta 1.95, Ta 2.01, Ta 2.09", "angles_at_X_from_M_degrees": [101, 141], "distances_Å": {"M–X": 2.01}, "Bader_charges": {"M": 2.44, "X": -1.58}, "gap_at_Γ_eV": {"r²SCAN+rVV10": 1.68, "PBE0-D3(BJ)": 3.05}}, "products": {"distances_Å": {"M–X": 2.17, "M–Y": 2.58, "Y–H": 2.44, "X–H": 1.03}, "Bader_charges": {"M": 2.48, "X": -1.54, "Y": -0.63, "H": 0.4}, "Y's_neighbours_Å": "H 1.36, Ta 2.57, Ta 2.58, Ta 2.71", "other_bonds_changed": {"made": {"N–Ta": 2, "Ta–S(Y)": 2}, "parted": {"N–Ta": 2}}, "gap_at_Γ_eV": {"r²SCAN+rVV10": 1.7, "PBE0-D3(BJ)": 3.06}}, "atoms_about_M_in_the_products_Å": "Ta(M) 0.00 0.00 0.00; N 1.41 -1.20 -0.68; N -1.92 -0.20 0.59; N -0.40 1.42 -1.38; N -0.99 -1.18 -1.53; N(X) 0.65 -0.12 2.07; S(Y) 2.19 1.37 0.10; H(H) 1.67 -0.06 2.01; N -0.64 2.46 0.93; Ta -2.22 0.30 -1.75; H 1.79 2.60 -0.34; Ta 0.11 1.94 2.57; Ta 2.53 0.04 -2.07; Ta 2.58 -2.40 0.49; N -1.50 1.13 3.23; Ta 0.44 -1.22 3.82; N 1.63 -2.77 2.69; N 2.14 2.49 2.76; N 2.92 2.07 -2.39; N 3.99 -1.47 1.70; N 2.39 -0.13 4.30; Ta 4.01 2.61 1.66; N 4.99 1.36 0.49; Ta 3.72 -1.44 3.65", "rates": {"25 °C": {"free_energy_of_reaction_eV": 0.74}, "400 °C": {"free_energy_of_reaction_eV": 1.43}, "900 °C": {"free_energy_of_reaction_eV": 2.32}}}, "doubts": ["Some of these results are doubtful; see the notes after them."], "notes_on_the_results": {"doubts": ["With the gas taken from the path's start, the film relaxes to a form 0.26 eV over its first, so energies over the bare film may be too high by as much."]}}, {"cell": 3, "atoms_M_and_X": [96, 27], "chosen_for": "a low top", "outcome": "With the bond already open, the molecule falls apart. It was let go from a structure that the potential had relaxed with the molecule held together, which is no minimum, and which r²SCAN+rVV10 at 400 eV puts about 2.0 eV over the free gas. ", "over_the_free_gas_and_the_bare_film_eV": {"products": {"r²SCAN+rVV10": 0.55, "r²SCAN": 1.05, "rev-vdW-DF2": 0.45, "PBE0-D3(BJ)": -0.03}}, "r²SCAN+rVV10": {"zero-point_energies_to_add_eV": {"products": 0.16}, "bare_film": {"M's_neighbours_Å": "N 1.98, N 2.00, N 2.06, N 2.19, N 2.26, N 2.33", "X's_neighbours_Å": "Ta 1.91, Ta 2.06, Ta 2.32", "angles_at_X_from_M_degrees": [100, 144], "distances_Å": {"M–X": 2.06}, "Bader_charges": {"M": 2.59, "X": -1.46}, "gap_at_Γ_eV": {"r²SCAN+rVV10": 1.68, "PBE0-D3(BJ)": 3.05}}, "products": {"distances_Å": {"M–X": 3.2, "M–Y": 2.66, "Y–H": 2.35, "X–H": 1.03}, "Bader_charges": {"M": 2.57, "X": -1.53, "Y": -0.53, "H": 0.41}, "Y's_neighbours_Å": "H 1.35, Ta 2.66, Ta 2.67, Ta 2.72, Ta 3.04", "other_bonds_changed": {"made": {"N(X)–Ta": 2, "N–Ta(M)": 1, "N–Ta": 2, "Ta–S(Y)": 2}, "parted": {"N–Ta": 2}}, "gap_at_Γ_eV": {"r²SCAN+rVV10": 1.31, "PBE0-D3(BJ)": 2.63}}, "atoms_about_M_in_the_products_Å": "Ta(M) 0.00 0.00 0.00; N 0.17 2.06 -0.19; N 2.00 0.23 -0.50; N 0.17 -1.46 -1.48; N -1.24 -1.27 1.23; N -1.61 0.46 -1.39; N 1.26 -1.62 1.11; H(H) -1.79 1.61 0.49; S(Y) -0.36 1.24 2.33; N(X) -2.76 1.43 0.77; H 0.10 0.33 3.22; Ta -2.63 -0.18 2.16; N 2.35 1.53 2.49; Ta -0.33 3.81 -0.58; N -3.72 -1.07 0.43; Ta -3.03 1.89 -1.61; N -2.23 -0.02 4.11; Ta 1.41 2.80 3.66; N -1.67 4.45 0.90; Ta -4.81 0.63 0.34; Ta -3.39 3.58 1.16; N -4.38 2.76 -0.36; N -3.24 2.80 2.99; N -4.61 0.07 2.45; N -0.46 2.65 4.76", "rates": {"25 °C": {"free_energy_of_reaction_eV": 1.2}, "400 °C": {"free_energy_of_reaction_eV": 1.87}, "900 °C": {"free_energy_of_reaction_eV": 2.71}}}, "doubts": ["Some of these results are doubtful; see the notes after them."], "notes_on_the_results": {"doubts": ["With the gas taken from the path's start, the film relaxes to a form 0.26 eV over its first, so energies over the bare film may be too high by as much."]}}, {"cell": 3, "atoms_M_and_X": [111, 45], "chosen_for": "being typical", "outcome": "The path has one saddle. The barrier counts from another minimum of the molecule's, which lies 0.28 eV under the path's start. The products' lowest form is 0.19 eV under the path's own end. M and X stay bonded in the products.", "over_the_free_gas_and_the_bare_film_eV": {"before the top": {"r²SCAN+rVV10": 1.23, "r²SCAN": 1.74, "rev-vdW-DF2": 1.19, "PBE0-D3(BJ)": 0.84}, "top": {"r²SCAN+rVV10": 1.83, "r²SCAN": 2.34, "rev-vdW-DF2": 1.78, "PBE0-D3(BJ)": 1.51}, "products": {"r²SCAN+rVV10": 1.29, "r²SCAN": 1.81, "rev-vdW-DF2": 1.25, "PBE0-D3(BJ)": 0.93}}, "barrier_eV": {"r²SCAN+rVV10": 0.61, "r²SCAN": 0.61, "rev-vdW-DF2": 0.59, "PBE0-D3(BJ)": 0.67}, "r²SCAN+rVV10": {"zero-point_energies_to_add_eV": {"before the top": 0.12, "top": 0.1, "products": 0.17}, "top's_imaginary_wavenumber_with_the_rest_of_the_film_held_per_cm": 214, "bare_film": {"M's_neighbours_Å": "N 1.92, N 1.96, N 2.01, N 2.09, N 2.10", "X's_neighbours_Å": "Ta 1.98, Ta 2.09, Ta 2.12, Ta 2.16", "angles_at_X_from_M_degrees": [97, 99, 148], "distances_Å": {"M–X": 2.09}, "Bader_charges": {"M": 2.53, "X": -1.6}, "gap_at_Γ_eV": {"r²SCAN+rVV10": 1.68, "PBE0-D3(BJ)": 3.05}}, "before the top": {"distances_Å": {"M–X": 2.13, "M–Y": 2.58, "Y–H": 1.37, "X–H": 3.86}, "Bader_charges": {"M": 2.5, "X": -1.57, "Y": -0.08, "H": 0.14}, "Y's_neighbours_Å": "H 1.35, H 1.37, Ta 2.58, Ta 3.00", "other_bonds_changed": {"made": {"N–Ta": 1}, "parted": {"N–Ta": 1}}, "gap_at_Γ_eV": {"r²SCAN+rVV10": 1.62, "PBE0-D3(BJ)": 2.98}}, "top": {"distances_Å": {"M–X": 2.22, "M–Y": 2.93, "Y–H": 1.85, "X–H": 1.09}, "Bader_charges": {"M": 2.49, "X": -1.58, "Y": -0.45, "H": 0.39}, "other_bonds_changed": {"made": {"N–Ta": 1, "Ta–S(Y)": 1}, "parted": {"N–Ta": 1}}, "gap_at_Γ_eV": {"r²SCAN+rVV10": 1.58, "PBE0-D3(BJ)": 2.94}}, "products": {"distances_Å": {"M–X": 2.2, "M–Y": 2.65, "Y–H": 2.87, "X–H": 1.04}, "Bader_charges": {"M": 2.47, "X": -1.58, "Y": -0.5, "H": 0.45}, "Y's_neighbours_Å": "H 1.34, Ta 2.65, Ta 2.66, Ta 2.98", "other_bonds_changed": {"made": {"N–Ta": 1, "Ta–S(Y)": 2}}, "gap_at_Γ_eV": {"r²SCAN+rVV10": 1.54, "PBE0-D3(BJ)": 2.88}}, "atoms_about_M_at_the_top_Å": "Ta(M) 0.00 0.00 0.00; N 0.52 -1.01 1.50; N 0.63 -1.39 -1.27; N 1.36 1.41 0.57; N -1.88 -0.08 0.92; H(H) -0.76 1.49 -1.35; N(X) -1.01 1.94 -0.39; S(Y) 0.66 1.34 -2.52; H 1.56 1.87 -1.68; Ta 0.50 3.17 0.48; Ta -2.36 2.03 1.19; N -0.60 3.07 2.08; Ta -1.71 3.33 -1.90; N -2.65 1.75 -2.85; N -3.34 2.94 -0.36; N -0.12 4.36 -1.05; N 2.01 -0.37 -4.50; N 2.86 2.35 -3.73; Ta 1.05 3.24 -4.36; N 0.11 1.57 -5.37", "rates": {"25 °C": {"log10_prefactor_per_s": 13.3, "log10_rate_once_there_per_s": 3.0, "log10_rate_at_1_bar_per_s": -28.1, "its_range_over_the_methods": [-36.7, -22.6], "free_energy_of_reaction_eV": 1.95}, "400 °C": {"log10_prefactor_per_s": 13.3, "log10_rate_once_there_per_s": 8.7, "log10_rate_at_1_bar_per_s": -10.1, "its_range_over_the_methods": [-13.9, -7.6], "free_energy_of_reaction_eV": 2.62}, "900 °C": {"log10_prefactor_per_s": 13.3, "log10_rate_once_there_per_s": 10.7, "log10_rate_at_1_bar_per_s": -3.7, "its_range_over_the_methods": [-5.9, -2.3], "free_energy_of_reaction_eV": 3.47}}}}], "run_times": ["r²SCAN+rVV10 relaxation of the film alone, in VASP, 3 runs (112 atoms): 707 to 14,136 s each on 16 vCPUs (AMD EPYC, Intel Xeon).", "a search for the reaction's paths with the learned potential PET-MAD and D3(BJ), 3 runs (115 atoms): 5,726 to 7,760 s each on 8 vCPUs (AMD EPYC, Intel Xeon).", "r²SCAN+rVV10 search for the saddle and its two sides, in VASP, with the learned potential PET-MAD choosing the steps, 4 runs (115 atoms): 2,651 to 5,950 s each on 16 vCPUs (AMD EPYC, Intel Xeon).", "r²SCAN+rVV10 relaxation of the products, in VASP, with the learned potential PET-MAD choosing the steps, 4 runs (115 atoms): 919 to 1,091 s each on 16 vCPUs (AMD EPYC, Intel Xeon).", "single points in r²SCAN+rVV10, then rev-vdW-DF2, then r²SCAN, then PBE0-D3(BJ), in VASP, 9 runs (3 to 115 atoms): 213 to 6,836 s each on 16 vCPUs (AMD EPYC, Intel Xeon).", "r²SCAN+rVV10 vibrations of the reacting atoms, by finite differences, in VASP, 10 runs (112 to 115 atoms): 1,312 to 4,234 s each on 16 vCPUs (AMD EPYC, Intel Xeon).", "r²SCAN+rVV10 single points with no spin, opposed spins and as a triplet, in VASP, 5 runs (115 atoms): 1,856 to 6,805 s each on 16 vCPUs (AMD EPYC, Intel Xeon).", "r²SCAN+rVV10 relaxation of the film once the gas is taken out, in VASP, with the learned potential PET-MAD choosing the steps, 6 runs (112 atoms): 583 to 3,120 s each on 16 vCPUs (AMD EPYC, Intel Xeon).", "a search for the molecule's other poses with the learned potential PET-MAD and D3(BJ) (115 atoms): 172 s on 4 vCPUs (Intel Xeon).", "r²SCAN+rVV10 relaxation of the intact molecule, in VASP, with the learned potential PET-MAD choosing the steps (115 atoms): 341 s on 16 vCPUs (AMD EPYC).", "r²SCAN+rVV10 relaxation and vibrations of the free gas, in VASP (3 atoms): 383 s on 16 vCPUs (AMD EPYC)."]}